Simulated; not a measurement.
{"formula": "Nb2GaC", "space_group": "P6_3/mmc", "property": "surface energy and work function", "of": {"face": "(1 0 -1 0)", "terminations": ["2 C, with Nb2Ga at 0.91 Å beneath it as cut", "Nb2Ga, with Nb2Ga at 0.91 Å beneath it as cut"]}, "method": {"name": "r²SCAN on a slab", "program": "dft", "known_error": "In our r²SCAN tests, work functions were 0.2 eV too low on average and up to 0.7 (37 faces of 16 crystals), and five elements' mean surface energies within 21% of measurement; compounds' are untested."}, "notes": ["The surface stress is rough: in our test on one face of a metal, it went from 0.8 to 1.9 N/m with the mesh and the thickness.", "The cut breaks 23.5 Nb–Nb (3.04 to 3.14 Å), 14.1 Nb–C (2.18 Å), 9.4 Ga–Ga (3.14 Å) and 9.4 Nb–Ga (2.83 Å) bonds per nm², for the two new faces together.", "The slab's two sides differ, so its energy and stress are their means, and any pair of numbers is in the order of the terminations.", "The slab is bare and stoichiometric. A learned potential (PET-OMat) chose its cut and starting positions, from which r²SCAN relaxed it, with its middle held. A reconstruction may have been missed, and no other thickness was tried."], "structure": {"cell": {"a": 3.139, "c": 13.551}, "sites": [["Nb", "4f", "1/3", "2/3", 0.59], ["Ga", "2c", "1/3", "2/3", 0.25], ["C", "2a", 0, 0, 0]], "relaxed_in": "r²SCAN", "starting_structure": "a calculated one from the Materials Project", "slab": {"atoms": 32, "thickness_A": 10.9, "surface_cell": {"a": 3.14, "b": 13.55, "gamma": 90.0}}}, "values": {"mean_surface_energy_J_per_m2": 2.68, "work_function_eV": [5.02, 3.99], "mean_tensile_surface_stress_averaged_over_directions_N_per_m": 0.9, "outer_atoms_move_out_from_slab_middle_A": [{"C": -0.18}, {"Nb": -0.16, "Ga": -0.15}]}, "ground_state": {"method": "r²SCAN", "program": "dft", "energy_above_hull_meV_per_atom": 0, "magnetic_order": "none"}, "notes_on_the_results": {"notes": ["Another cut of this face gives 2.53 J/m²."]}, "run_times": {"this_property": ["The learned potential PET-OMat, first guess at the structure, which DFT may not use (8 atoms): 9 s on 4 vCPUs (AMD EPYC).", "The learned potential PET-OMat, screening and relaxations of candidate slabs, 3 runs (at most 112 atoms): from 59 s (1 face) to 3.6 min (13 faces) on 16 vCPUs (AMD EPYC), summing to 5.7 min.", "r²SCAN relaxation in a fixed cell (8 atoms, 144 k-points, cell with vacuum, 4 steps): 38 s on 4 vCPUs (Intel Xeon).", "r²SCAN relaxation in a fixed cell, 4 runs (cell with vacuum): from 3.6 min (32 atoms, 36 k-points, 5 steps) to 20 min (64 atoms, 18 k-points, 7 steps) on 16 vCPUs, summing to 42 min.", "r²SCAN single point, 4 runs (8 atoms): from 12 s (1,620 k-points) to 1.7 min (1,800 k-points) on 4 vCPUs (Intel Xeon), summing to 3.4 min.", "r²SCAN single point, 6 runs: from 35 s (16 atoms, 864 k-points) to 3.4 min (64 atoms, 36 k-points, cell with vacuum) on 16 vCPUs (AMD EPYC), summing to 9.3 min.", "Together these used 16 vCPU-hours.", "These runs were for 5 cuts of its faces together."]}}